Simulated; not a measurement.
{"formula": "LiYHf2N4", "space_group": "Cmcm", "property": "effective masses", "method": {"name": "r²SCAN without spin–orbit coupling or phonons, as the bare bands' conductivity masses, averaged over each edge's carriers at 300 K", "program": "The DFT code and BoltzTraP2 26.3.1"}, "notes": ["A carrier's mass is the harmonic mean over directions.", "The distance to the next band is the least at one k-point, among the states within 0.1 eV of the edge.", "Coordinates of k are in the reciprocal axes of the conventional cell."], "caution": "Some of these results are doubtful; see the notes after them.", "structure": {"cell": {"a": 3.225, "b": 10.571, "c": 10.909}, "sites": [["Li", "4c", 0, 0.1575, 0.25], ["Y", "4c", 0, 0.8931, 0.25], ["Hf", "8f", 0, 0.3667, 0.5588], ["N", "4a", 0, 0, 0], ["N", "4c", 0, 0.5538, 0.25], ["N", "8f", 0, 0.2641, 0.1127]], "relaxed_in": "r²SCAN", "starting_structure": "a calculated one from the Alexandria database"}, "values": {"electron_mass_mₑ": 0.43, "electron_masses_by_direction_mₑ": {"along a": 0.24, "along c": 0.65, "along b": 0.74}, "electron_density_of_states_mass_mₑ": 0.49, "effective_density_of_conduction_states_at_300_K_per_cm3": 8.6e+18, "conduction_bottom_at": "zone-boundary point k = (0, 1, 0)", "distance_to_the_next_conduction_band_eV": 0.59, "hole_mass_mₑ": 0.96, "hole_masses_by_direction_mₑ": {"along c": 0.41, "along b": 2.8, "along a": 3.5}, "hole_density_of_states_mass_mₑ": 1.4, "effective_density_of_valence_states_at_300_K_per_cm3": 4.3e+19, "valence_top_at": "Γ", "distance_to_the_next_valence_band_eV": 0.06}, "ground_state": {"method": "r²SCAN", "program": "dft", "energy_above_hull_meV_per_atom": 52, "magnetic_order": "none"}, "notes_on_the_results": {"notes": ["The gap of these bands, 0.51 eV, is well under HSE06's with spin–orbit coupling, 1.03, so a light band's mass is probably too light.", "The remaining notes are on the crystal's structure and ground state.", "At its size, the gap in r²SCAN is typically 20 to 40% too narrow, by our tests, and can be under half the real one."], "on_the_method": {"known_error": "These bands' gap is far from HSE06's, which our tests don't cover, and a light band's mass can then be off by a factor of two or more."}}, "run_times": {"this_property": ["r²SCAN single point with band energies, 6 runs (16 atoms, 180 k-points): from 9 s (bands at 252 k-points) to 39 s (bands at 320 k-points) on 16 vCPUs, summing to 2.7 min.", "BoltzTraP2, band interpolation and Boltzmann transport (16 atoms, 6 bands, 723 irreducible k-points): 27 s on 4 vCPUs (AMD EPYC).", "Together these used 45 vCPU-minutes."]}}